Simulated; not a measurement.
{"formula": "Sc5Se2", "space_group": "C2/c", "property": "magnetic ground state among collinear orders", "method": {"name": "r²SCAN", "program": "dft", "known_error": "On metals with no moment on V to Ni or in an f shell in our tests, it told rightly whether a magnet has a net moment or is an antiferromagnet in 4 of 7, gave moments to 7 of 18 that have no magnetic order, and made weak magnets' moments several times too large. Its competing phases and elements may have used one too. Put on one zero, their energies agreed within 0.13 meV per atom in nine of ten, but about one magnetic run in fifty ended in another state."}, "values": {"magnetic_order": "none", "kind_of_order_is_decided_in_this_method": true, "net_moment_μB_per_formula_unit": 0.0}, "structure": {"cell": {"a": 15.252, "b": 6.277, "c": 6.493, "beta": 96.8}, "sites": [["Sc", "4e", 0, 0.1195, 0.25], ["Sc", "8f", 0.0987, 0.4414, 0.925], ["Sc", "8f", 0.2225, 0.1304, 0.2863], ["Se", "8f", 0.1127, 0.1702, 0.6013]], "relaxed_in": "r²SCAN", "starting_structure": "a calculated one from the Alexandria database"}, "ground_state": {"method": "r²SCAN", "program": "dft", "energy_above_hull_meV_per_atom": 78}, "notes_on_the_results": {"notes": ["No lower state came from starting with parallel or opposed spins. The relaxation ended with a net 0.32 μB in its cell of 14 atoms, which counts as only a trace, so the final run had no spin."]}}